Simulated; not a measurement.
{"formula": "WMn2B4", "space_group": "Immm", "property": "pair of antisites", "of": {"defect": "Mn and W on each other's sites", "charge": 0}, "method": {"name": "r²SCAN supercell, relaxed in a fixed cell", "program": "dft", "known_error": "It wasn't checked against measurement; in our tests larger cells changed it by up to 0.52 eV, and may change it by more where the two atoms aren't neighbours or leave their sites."}, "notes": ["Two nearby atoms of unlike elements, from among B, Mn and W, were exchanged in a ferromagnetic supercell of 105 atoms that repeats every 9.3 Å, and all atoms were relaxed in the fixed cell.", "An element's sites are numbered in the order in which the structure lists them.", "The values leave out spin–orbit coupling.", "The remaining notes are on the crystal's structure and ground state.", "r²SCAN can give a metal moments that are too large, or that the real one lacks, and can choose the wrong order."], "structure": {"cell": {"a": 3.008, "b": 3.087, "c": 12.868}, "sites": [["W", "2a", 0, 0, 0], ["Mn", "4j", 0.5, 0, 0.1866], ["B", "4i", 0, 0, 0.4287], ["B", "4j", 0.5, 0, 0.3539]], "relaxed_in": "r²SCAN", "starting_structure": "a calculated one from the Materials Project"}, "values": {"energy_to_exchange_two_nearby_atoms_eV": 0.51}, "ground_state": {"method": "r²SCAN", "program": "dft", "energy_above_hull_meV_per_atom": 37, "magnetic_order": "ferromagnetic"}, "notes_on_the_results": {"notes": ["The cheapest pair that stays exchanged is Mn–W (2.83 Å), whose exchange takes 0.51 eV.", "The mean distance to the atoms that were nearest to each site goes from 2.19 to 2.23 Å with W on Mn's site (7 B) and from 2.37 to 2.35 Å with Mn on W's site (12 B).", "The exchanged atoms' moments: Mn +3.0 μB, against +2.2 on its own site. Each is counted in a sphere whose size follows the atom's shortest bond, so part of a change can come from that. It changes the crystal's net moment by +3.01 μB.", "A learned potential (PET-OMat) gave DFT its first guesses, and found no other low minimum by pushing the atoms around this pair, leaving aside any in which it goes back. Also relaxed: B1–Mn (3.46 Å), 5.37 eV higher; B1–Mn (3.69 Å) from a pushed guess, 5.61 eV higher; B1–Mn (3.69 Å) from its first guess, 5.72 eV higher. Part of that comparison is only on the relaxation's coarser k-points. B1–Mn (2.14 Å), B2–W (2.43 Å), B2–Mn (2.22 Å) and B1–W (2.34 Å) don't count, since on relaxing one of the two atoms goes back to its own site. Further pairs were relaxed only with that potential, which puts B2–Mn (2.15 Å), B1–Mn (3.66 Å), B1–W (4.86 Å) and 3 more higher, though it can misrank them."]}, "run_times": {"this_property": ["The learned potential PET-OMat, relaxations of a supercell with an antisite pair, 2 runs (105 atoms): 84 s (6 defect positions) and 2.1 min (7 defect positions) on 16 vCPUs (AMD EPYC).", "r²SCAN relaxation in a fixed cell, 9 runs (105 atoms, 3×3×3 k-mesh, spin-polarised): from 2.4 min (6 steps) to 13 min (23 steps) on 16 vCPUs, summing to 62 min.", "r²SCAN relaxation in a fixed cell (105 atoms, 3×3×3 k-mesh, spin-polarised, 22 steps): 31 s on one H100 GPU.", "r²SCAN single point, 9 runs (105 atoms, spin-polarised): from 70 s (3×3×3 k-mesh) to 7.7 min (192 k-points) on 16 vCPUs, summing to 29 min.", "r²SCAN single point, 5 runs (105 atoms, 3×3×3 k-mesh, spin-polarised): 6 to 13 s each on one H100 GPU, summing to 42 s.", "r²SCAN single point, 2 runs (7 atoms, spin-polarised): 10 s (405 k-points) and 5.3 min (2,880 k-points) on 4 vCPUs (Intel Xeon).", "Together these used 25 vCPU-hours and 73 s of an H100.", "Its runs, timed or not, include those on the perfect crystal."]}}